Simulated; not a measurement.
{"formula": "Sr10Bi4O3", "space_group": "I4/mmm", "property": "Bader charges", "method": {"name": "r²SCAN+rVV10, with Bader's analysis of the density", "program": "our DFT code", "known_error": "In our tests on over 100 crystals, our DFT code's and VASP's mean charges of an element differed by 0.01 e in the median, and by about 0.3 e at most, in perchlorates, where our DFT code's match a calculation with all the electrons."}, "notes": ["Sites are numbered by element in the order of the structure's list, and are given only where an element's atoms differ by 0.05 e or more.", "A Bader charge is not an oxidation state: in a salt it's usually smaller, and in an alloy it also counts how the atoms share the space.", "Our own script averages the atoms' charges, and gives any maximum of the density on a bond between two like atoms of a non-metal or metalloid to those atoms.", "Electrons between the atoms, as in an electride, count as an atom's unless the density has a maximum there.", "The values leave out spin–orbit coupling."], "structure": {"cell": {"a": 5.062, "c": 38.423}, "sites": [["Sr", "4c", 0, 0.5, 0], ["Sr", "4e", 0, 0, 0.068], ["Sr", "4e", 0, 0, 0.2138], ["Sr", "8g", 0, 0.5, 0.1363], ["Bi", "4e", 0, 0, 0.3017], ["Bi", "4e", 0, 0, 0.4325], ["O", "2a", 0, 0, 0], ["O", "4e", 0, 0, 0.1329]], "relaxed_in": "r²SCAN+rVV10", "starting_structure": "a calculated one from the Alexandria database"}, "values": {"mean_charges_e": {"Sr": 1.33, "Bi": -2.15, "O": -1.55}, "charges_of_unlike_sites_e": {"Sr1": 1.27, "Sr2": 1.3, "Sr3": 1.39, "Sr4": 1.33, "Bi1": -2.1, "Bi2": -2.2}, "mean_basin_volumes_Å3": {"Sr": 20.8, "Bi": 58.1, "O": 17.2}}, "ground_state": {"method": "r²SCAN+rVV10", "program": "our DFT code", "energy_above_hull_meV_per_atom": 78, "magnetic_order": "none"}, "run_times": {"this_property": ["Our DFT code, r²SCAN+rVV10 single point with Bader charges (17 atoms, 200 k-points): 18 s on 16 vCPUs (AMD EPYC)."]}}